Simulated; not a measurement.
{"formula": "Y3PdPt2InSn2", "space_group": "Amm2", "property": "optical response and colour of a metal", "method": {"name": "r²SCAN", "program": "dft", "known_error": "In our tests on 21 metals, its reflectance near 633 nm missed the measured one by 4 percentage points in the median, but by 19 to 28 in copper, TiN and AuAl₂, and in an earlier test by 38 in VN."}, "notes": ["The spectrum is that of independent particles, without local fields or spin–orbit coupling. The free electrons' damping isn't calculated, but taken as 0.1 eV. The transitions between bands are smeared by 0.1 eV, and their lifetimes, which would smooth peaks and dips, are left out.", "A reflectance is a flat surface's at normal incidence, and the colour is that of its mirror reflection in daylight. They and ε are means over polarisations. The film is free-standing and has that mean ε, and the sunlight is AM1.5G. The sphere is far smaller than the wavelength, and a value for a range is a mean over photon energy. The dip is the lowest clear local minimum from 390 to 750 nm, and its place is only rough.", "The lowest plasmon is taken as the first energy at which ε₁ rises through zero with an ε₂ under 2, or under 5 if that zero is sharp. The strongest peak of energy loss can lie far higher. Over 8 eV ε₁ often grazes zero, so the plasmon can be many eV wide, and another zero could have counted. Its energy hasn't been tested against measurement."], "values": {"unscreened_plasma_energy_of_free_electrons_eV": 3.66, "least_unscreened_plasma_energy_over_polarisations_eV": 2.51, "polarisation_of_plasmon_and_onset": "along a", "lowest_plasmon_eV": 13.87, "interband_onset_eV": null, "reflectance_percent": {"450 nm": 47, "550 nm": 49, "633 nm": 53, "650 nm": 54}, "permittivity_at_633_nm": {"ε1": 3.7, "ε2": 21}, "dip_in_reflectance": {"wavelength_nm": 480, "reflectance_percent": 44}, "interband_ε2": {"0.5 eV": 13, "0.75 eV": 11, "1 eV": 21, "1.25 eV": 29, "1.5 eV": 26, "2 eV": 20, "3 eV": 16, "5 eV": 7.9}, "colour_CIELAB": {"L*": 75, "a*": 4, "b*": 3, "C*": 5}, "sunlight_absorbed_by_an_opaque_piece_percent": 47, "daylight_through_a_10_nm_film_percent": 25, "width_of_hyperbolic_range_eV": 0.08, "absorption_of_a_small_sphere_in_water_um2_per_um3": {"400 to 700 nm": 14, "700 to 1350 nm": 4.1}, "mean_interband_ε2_from_800_to_2500_nm": 20}, "structure": {"cell": {"a": 3.87, "b": 13.22, "c": 7.596}, "sites": [["Y", "2a", 0, 0, 0], ["Y", "4d", 0, 0.2028, 0.3828], ["Pd", "2a", 0, 0, 0.5953], ["Pt", "4e", 0.5, 0.1669, 0.0876], ["In", "2b", 0.5, 0, 0.3295], ["Sn", "4e", 0.5, 0.1302, 0.7171]], "relaxed_in": "r²SCAN", "starting_structure": "a calculated one from the Open Quantum Materials Database"}, "ground_state": {"method": "r²SCAN", "program": "dft", "energy_above_hull_meV_per_atom": 0, "magnetic_order": "none"}, "notes_on_the_results": {"notes": ["The free electrons' plasma energy is 3.66 eV (5.2 along a, 2.5 along b and 2.7 along c). The plasmon is given for light polarised along a, where the crystal conducts best. That polarisation's ε₁ first rises through zero at 0.85 eV, but with an ε₂ of 20 that is too damped to count as a plasmon. The lowest zero that is sharp, or has little loss, is the plasmon at 13.87 eV.", "Up to 8 eV, the mean ε₂ of the transitions between bands has a local peak of 31 at 1.3 eV. For light polarised along a, the ε₂ of the transitions between bands is already over 1 at 0.3 eV, the lowest energy that is looked at, so no onset is given. A clear window, in which it stays under 1 just above the plasmon, is looked for only where the plasmon lies under 5 eV.", "At 633 nm, by axis, ε is −4.1 + 11i along a, 7.3 + 27i along b and 7.9 + 23i along c. Depending on the polarisation, it reflects 53% along a, 55% along b and 52% along c, a contrast of 3 points.", "The absorption of a small sphere of it in water has no strong, clear peak between 0.5 and 5 eV, but rises to 67 μm² per μm³ by 5 eV. The sphere's plasmon needs ε₁ near −3.5 and a small ε₂.", "From 0.68 eV to 0.76 eV the crystal is hyperbolic: ε₁ is negative for one polarisation and positive for another, and in both larger in size than ε₂. The loss matters least at 0.74 eV, where ε is −18 + 13i along a, 19 + 16i along b and 12 + 14i along c. Its lower end is set by the positive ε₁, and just beyond it ε is 16 + 16i along b. Its upper end is set by the negative ε₁, and just beyond it ε is −12 + 14i along a."]}, "run_times": {"this_property": ["r²SCAN single point with independent-particle optics (9 atoms, 360 k-points, 180-point k-mesh for the optics, 152 bands, k·p interpolation between the k-points): 2.4 min on 4 vCPUs (AMD EPYC)."]}}